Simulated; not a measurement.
{"formula": "Cs3TeO4Cl", "space_group": "P-43m", "property": "band gap", "method": {"name": "HSE06, without phonons or spin–orbit coupling, but for the values that name the coupling", "program": "dft", "known_error": "In our tests on crystals other than halides to which it gave 4 to 6 eV, HSE06 missed 14 measured band gaps by 0.4 eV on average, nearly always too narrow, and 28 edges of absorption by as much, either way."}, "notes": ["The change that spin–orbit coupling makes to the gap is from HSE06 made self-consistent with it."], "structure": {"cell": {"a": 6.419}, "sites": [["Cs", "3c", 0, 0.5, 0.5], ["Te", "1a", 0, 0, 0], ["Cl", "1b", 0.5, 0.5, 0.5], ["O", "4e", 0.1647, 0.1647, 0.1647]], "relaxed_in": "r²SCAN+rVV10", "starting_structure": "a calculated one, made by putting other elements into a structure from the Materials Project or the Crystallography Open Database and relaxing it with the learned potential PET-OMat"}, "values": {"band_gap_eV": 4.91, "gap_type": "direct", "valence_top_at": "Γ", "conduction_bottom_at": "Γ", "least_direct_gap_eV": 4.91, "band_gap_with_spin_orbit_eV": 4.86, "least_direct_gap_with_spin_orbit_eV": 4.86}, "ground_state": {"method": "r²SCAN+rVV10", "program": "dft", "energy_above_hull_meV_per_atom": 78, "band_gap_eV": 3.7, "band_gap_with_spin_orbit_eV": 3.69, "magnetic_order": "none"}, "notes_on_the_results": {"notes": ["The valence bands are as high at X, to within 0.01 eV."]}, "run_times": {"this_property": ["HSE06 single point with band energies, 3 runs (9 atoms, 3×3×3 k-mesh): from 7 s to 9 s (both of those: bands at 1 k-point) on 16 vCPUs, summing to 25 s.", "HSE06+SOC single point with band energies (9 atoms, 3×3×3 k-mesh, bands at 1 k-point): 64 s on 16 vCPUs (Intel Xeon).", "Together these used 24 vCPU-minutes."]}}